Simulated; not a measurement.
{"material": "amorphous Ge₃₈Te₃₄Se₂₈", "family": "selector and phase-change alloys", "design": {"base": "Ge", "second": "Se", "second_percent": 28, "third": "Te", "third_percent": 34, "fourth": null, "fourth_percent": 0}, "nominal_atomic_percent": {"Ge": 38.0, "Se": 28.0, "Te": 34.0}, "method": "One cell of this glass, which learned potentials quenched from the melt and DFT then relaxed. One cell's values scatter about the glass's. The melts were cooled under a load, which was chosen to bring six trial glasses near their measured densities. So fast a quench leaves more disorder than a real glass has, and the composition may really crystallise or unmix. VASP then calculated the cells in r²SCAN+rVV10 at one k-point, without spin. A cell counts as relaxed if no force is over 0.15 eV/Å. A learned potential proposes how the ions follow a strain or a field, and directions in which it slides are pinned. That can leave one cell's modulus a fifth too high. The moduli are Voigt's averages, an upper bound. Neighbours are counted within 0.4 Å of the sum of their covalent radii but not across four-membered rings, and their means are over the atoms. The mean bond length averages each kind of bond's median. The formation energy is from the elements' crystals and molecules, whose runs had their own cutoff and k-meshes, with no correction. The electrons' responses are plain r²SCAN's. The spectrum is of independent electrons on a finer mesh, with the empty bands raised by HSE06's shift. Tauc's line is fitted where α is 100,000 to 400,000 per cm. The index is at 1550 nm, from that spectrum alone. The index leaves out the defects' absorption, below the Tauc gap or under 0.25 eV in r²SCAN. A nearly gapless cell's index can be a fifth from the others'.", "check_against_measurements": {"summary": "Against measurements on chalcogenide films and glasses, this method's mean error, and its root-mean-square error in a change, were: density 3% low and 4% (32 cases, and 1 with no value); Young's modulus 14% low and 20% (32 cases); index 7% high and 11% (18 cases); dielectric constant κ 4% high and 24% (8 cases, and 2 with no value); Tauc gap 22% low and 29% (27 cases). Over amorphous materials of all sorts, they were 1% high and 2% for 50 bond lengths, and 1% high and 13% for 53 coordination numbers. Between like materials the Tauc gap did no better than predicting no change. There were too few cases to judge dielectric constant κ. No formation energy or thermal conductivity was compared.", "properties": {"density": {"bar": "met", "least_change_taken_as_resolved": "10%"}, "Young's modulus": {"bar": "missed, with an error in a change of 20%, against a bar of 13% and 44% for predicting no change", "least_change_taken_as_resolved": "22%"}, "refractive index": {"bar": "missed, with an error in a change of 11%, against a bar of 3.5% and 22% for predicting no change", "least_change_taken_as_resolved": "13%"}, "mean bond length": {"bar": "missed, with an error in a change of 2.7% among films, against a bar of 2% and 22% for predicting no change", "least_change_taken_as_resolved": "4%"}, "mean coordination number": {"bar": "missed, with an error in a change of 13% (15% among films), against a bar of 10% and 69% for predicting no change", "least_change_taken_as_resolved": "17%"}}, "failed": {"Tauc gap, between like materials": "an error in a change of 29%, against a bar of 9% and 24% for predicting no change"}}, "atoms_in_the_cell": {"Ge": 38, "Se": 28, "Te": 34}, "density_g_per_cm3": 5.086, "youngs_modulus_gpa": 22.609, "mean_coordination": 2.7, "mean_bond_length_angstrom": 2.562, "formation_energy_ev_per_atom": -0.049, "refractive_index": 3.722, "tauc_gap_ev": 0.68, "bulk_modulus_gpa": 17.172, "shear_modulus_gpa": 8.828, "hse06_gap_between_levels_at_gamma_ev": 0.288, "failures": ["It gave no response to a field. Its gap in r²SCAN is under 0.25 eV, which is too narrow for a finite field."], "structure_from_the_learned_potential": {"cubic_cell_side_angstrom": 14.395, "positions_angstrom": {"Ge": [[11.388, 7.949, 5.161], [7.036, 14.113, 6.769], [4.208, 8.263, 1.864], [8.381, 2.971, 11.808], [11.333, 2.283, 13.804], [8.365, 1.783, 6.666], [3.606, 11.305, 9.282], [0.271, 3.806, 3.604], [6.556, 13.255, 11.454], [2.781, 1.119, 3.606], [14.142, 3.611, 12.158], [13.938, 11.566, 9.957], [7.353, 10.507, 8.936], [6.743, 3.171, 1.046], [0.058, 13.68, 2.16], [1.721, 6.033, 0.084], [6.033, 4.293, 9.889], [13.753, 11.109, 5.649], [9.187, 9.967, 10.976], [4.607, 8.25, 7.782], [4.842, 8.237, 11.579], [10.789, 4.033, 8.694], [2.822, 4.407, 10.805], [4.899, 10.976, 14.208], [2.358, 11.365, 2.814], [7.055, 6.489, 2.683], [10.26, 11.598, 4.043], [12.854, 13.356, 12.336], [8.773, 7.465, 7.769], [12.214, 5.015, 1.063], [1.149, 7.321, 3.007], [8.727, 0.249, 3.197], [4.913, 0.186, 1.237], [11.425, 9.995, 12.344], [10.258, 8.725, 1.5], [7.38, 10.442, 13.894], [1.299, 0.512, 9.834], [11.042, 10.39, 7.784]], "Se": [[2.351, 3.234, 4.585], [5.077, 0.999, 3.86], [3.795, 4.048, 8.705], [6.097, 7.186, 0.662], [6.487, 1.956, 10.918], [9.388, 2.08, 4.541], [9.902, 1.177, 12.286], [8.409, 12.324, 12.935], [11.013, 2.823, 1.663], [7.626, 0.899, 1.121], [8.366, 10.168, 1.704], [0.787, 12.907, 11.6], [11.769, 4.509, 13.014], [3.453, 9.204, 13.548], [11.272, 8.086, 13.856], [9.211, 4.757, 10.477], [14.208, 6.001, 4.49], [5.709, 10.899, 10.763], [13.314, 0.887, 13.697], [7.906, 8.56, 12.56], [0.172, 7.81, 0.953], [2.096, 0.671, 1.397], [0.827, 11.52, 1.089], [12.165, 11.706, 13.875], [4.712, 11.42, 2.207], [12.97, 9.049, 6.864], [3.036, 6.0, 2.309], [10.069, 1.694, 8.266]], "Te": [[11.58, 12.706, 6.128], [6.783, 3.835, 7.01], [4.657, 5.443, 12.315], [6.359, 4.136, 3.436], [10.553, 7.86, 9.584], [12.853, 2.1, 4.365], [2.203, 2.063, 11.905], [4.285, 13.225, 13.138], [12.161, 9.649, 3.129], [11.682, 12.897, 10.036], [12.826, 2.376, 10.106], [4.436, 2.652, 0.12], [13.639, 9.249, 11.064], [7.467, 12.78, 4.569], [0.613, 5.766, 10.782], [8.259, 13.043, 8.752], [9.104, 9.412, 5.995], [0.89, 11.92, 7.803], [8.242, 4.575, 13.868], [9.662, 6.462, 2.64], [4.518, 0.378, 6.87], [2.029, 9.324, 4.462], [5.876, 8.209, 4.314], [4.021, 14.146, 9.579], [1.613, 13.292, 4.578], [0.301, 3.791, 0.956], [10.771, 13.487, 2.201], [5.02, 10.718, 6.973], [6.594, 7.288, 9.171], [0.133, 3.389, 8.181], [14.105, 1.122, 6.617], [2.77, 8.368, 9.586], [4.272, 6.531, 5.838], [9.04, 5.302, 6.292]]}}, "structure_relaxed_by_dft": {"cubic_cell_side_angstrom": 14.486, "positions_angstrom": {"Ge": [[11.521, 8.002, 5.166], [7.06, 14.185, 6.733], [4.088, 8.292, 1.975], [8.474, 3.194, 11.794], [11.348, 2.404, 13.87], [8.415, 1.755, 6.731], [3.53, 11.426, 9.556], [0.259, 3.704, 3.687], [6.396, 13.35, 11.531], [2.84, 1.013, 3.518], [14.256, 3.587, 12.273], [13.829, 11.746, 10.01], [7.201, 10.652, 8.811], [6.843, 3.267, 0.982], [0.12, 13.659, 2.153], [1.865, 5.81, 0.165], [6.082, 4.578, 9.897], [13.82, 11.259, 5.677], [9.096, 10.472, 11.252], [4.726, 8.329, 7.969], [4.763, 8.105, 11.675], [10.852, 4.15, 8.541], [2.824, 4.398, 10.903], [4.866, 10.888, 14.254], [2.37, 11.304, 2.783], [7.088, 6.667, 2.667], [10.387, 11.715, 4.137], [12.844, 13.529, 12.483], [8.983, 7.462, 7.796], [12.344, 5.055, 1.105], [1.121, 7.204, 3.0], [8.854, 0.264, 3.245], [5.342, 0.089, 1.357], [11.382, 10.19, 12.489], [10.306, 8.859, 1.546], [7.349, 10.38, 14.072], [1.048, 0.672, 9.863], [11.394, 10.097, 8.104]], "Se": [[2.331, 3.068, 4.65], [5.159, 1.17, 3.773], [3.876, 4.177, 8.791], [6.046, 7.439, 0.701], [6.583, 2.266, 10.76], [9.34, 2.15, 4.577], [9.867, 1.313, 12.371], [8.381, 12.282, 12.983], [10.95, 2.952, 1.62], [7.838, 1.022, 1.156], [8.404, 10.299, 1.772], [0.624, 13.038, 11.682], [11.944, 4.597, 13.082], [3.433, 9.066, 13.606], [11.333, 8.268, 13.982], [9.443, 4.916, 10.484], [14.22, 5.928, 4.488], [5.739, 11.007, 10.831], [13.331, 0.994, 13.78], [8.003, 8.666, 12.611], [0.242, 7.615, 0.863], [2.119, 0.546, 1.331], [0.826, 11.468, 1.063], [12.253, 11.85, 14.021], [4.719, 11.283, 2.178], [13.243, 9.039, 6.761], [3.07, 5.905, 2.447], [10.184, 1.772, 8.264]], "Te": [[11.703, 12.841, 6.188], [6.81, 3.823, 7.047], [4.724, 5.423, 12.383], [6.377, 4.278, 3.342], [10.903, 7.755, 9.494], [12.812, 2.125, 4.434], [2.249, 2.02, 11.913], [4.16, 13.091, 13.16], [12.251, 9.72, 3.155], [11.595, 13.134, 10.227], [13.044, 2.353, 10.142], [4.676, 2.347, 0.001], [13.508, 9.4, 11.066], [7.498, 12.885, 4.507], [0.647, 5.804, 10.98], [8.202, 13.157, 8.764], [9.33, 9.54, 6.192], [0.806, 12.001, 7.911], [8.254, 4.773, 13.876], [9.689, 6.558, 2.604], [4.508, 0.343, 6.85], [1.911, 9.274, 4.42], [5.849, 8.331, 4.34], [4.007, 14.208, 9.496], [1.715, 13.271, 4.559], [0.262, 3.633, 1.052], [10.871, 13.601, 2.233], [4.846, 10.892, 7.163], [6.891, 7.624, 9.377], [0.314, 3.23, 8.17], [14.055, 0.977, 6.627], [2.811, 8.159, 9.699], [4.511, 6.58, 6.032], [9.104, 5.238, 6.352]]}}, "run_times": ["melt and quench on a learned NEP in LAMMPS, and an anneal on PET-MAD-S 1.6, 6 runs (100 atoms): 740 to 1,062 s each on 4 vCPUs (AMD EPYC, Intel Xeon).", "r²SCAN+rVV10 relaxation in VASP, 6 runs (100 atoms): 411 to 1,327 s each on 16 vCPUs (AMD EPYC, Intel Xeon).", "r²SCAN response to a field in VASP, 3 runs (100 atoms): 1,744 to 2,375 s each on 16 vCPUs (AMD EPYC).", "r²SCAN+rVV10 force constants in VASP, 3 runs (100 atoms): 442 to 1,626 s each on 16 vCPUs (AMD EPYC, Intel Xeon).", "r²SCAN+rVV10 elastic constants in VASP, 6 runs (100 atoms): 751 to 1,613 s each on 16 vCPUs (AMD EPYC).", "HSE06 levels in VASP, 4 runs (100 atoms): 226 to 365 s each on 16 vCPUs (AMD EPYC).", "r²SCAN optical spectrum in VASP, 4 runs (100 atoms): 429 to 1,012 s each on 16 vCPUs (AMD EPYC, Intel Xeon).", "r²SCAN response to a field in VASP, with no result: 96 s on 16 vCPUs (AMD EPYC)."]}